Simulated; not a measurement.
{"formula": "RbTlBr2Cl", "space_group": "I4/mcm", "property": "relaxed structure and formation energy", "method": {"name": "r²SCAN+rVV10", "program": "our DFT code"}, "notes": ["A learned potential took the relaxation's first steps, and DFT finished it. No distortion of lower symmetry was looked for, except any that an order of spins or orbitals brings, so the crystal may be unstable against one.", "The values with spin–orbit coupling rest on a further run, with no atom moved. All the others leave it out. In our tests on six compounds, our DFT code and VASP differed by 0.01 eV per atom on average in the coupling's effect on the formation energy.", "The hull is built from a list of measured and predicted phases of these elements, in the same method. Most of those were relaxed by a learned potential and then loosely by DFT, which in a few left the potential's cell as it was.", "Without spin–orbit coupling, which lowers free atoms of Tl, Pb, Bi and Po, the cohesive energy is too high.", "The states at the Fermi level are averaged over about 0.1 eV.", "The formation energy is relative to bcc Rb, hcp Tl, solid Br₂ and Cl₂ molecules.", "Our list of phases has no other structure of this formula, so none was compared."], "caution": "Some of these results are doubtful; see the notes after them.", "values": {"formation_energy_eV_per_atom": -1.309, "energy_above_hull_meV_per_atom": 67, "cohesive_energy_eV_per_atom": 2.8, "band_gap_eV": 0.0, "states_at_fermi_level_per_eV_per_atom": 0.21, "unenhanced_sommerfeld_coefficient_mJ_per_K2_per_mol_of_atoms": 0.51, "density_g_per_cm3": 4.62, "volume_Å3_per_atom": 34.86, "magnetic_order": "none", "formation_energy_with_spin_orbit_eV_per_atom": -1.286, "band_gap_with_spin_orbit_eV": 0.0, "states_at_fermi_level_with_spin_orbit_per_eV_per_atom": 0.22, "dimensions_of_bonding": 3, "is_polar": false, "nearest_neighbours_Å": {"Tl–Cl": 2.76, "Tl–Br": 2.88, "Rb–Br": 3.52}, "neighbours": {"Rb": "4 Br at 3.52 Å and 4 Cl at 3.97 Å", "Tl": "2 Cl at 2.76 Å and 4 Br at 2.88 Å [TlCl₂Br₄ octahedron]", "Br": "2 Tl at 2.88 Å (155° apart) and 2 Rb at 3.52 Å", "Cl": "2 Tl at 2.76 Å (180° apart) and 4 Rb at 3.97 Å"}, "lowest_mixture_of_other_formulas": [{"formula": "Tl2Br3", "space_group": "C2/c", "share_of_atoms": 0.333, "formation_energy_eV_per_atom": -0.826, "structure_is_from": "the Materials Project"}, {"formula": "Rb3TlBr6", "space_group": "Pnma", "share_of_atoms": 0.333, "formation_energy_eV_per_atom": -1.476, "structure_is_by_analogy": true}, {"formula": "Rb3TlCl6", "space_group": "P2_1/c", "share_of_atoms": 0.333, "formation_energy_eV_per_atom": -1.826, "structure_is_from": "the Materials Project"}], "energy_above_that_mixture_meV_per_atom": 67}, "structure": {"cell": {"a": 7.94, "c": 11.058}, "sites": [["Rb", "4b", 0, 0.5, 0.25], ["Tl", "4c", 0, 0, 0], ["Br", "8h", 0.1943, 0.6943, 0], ["Cl", "4a", 0, 0, 0.25]], "relaxed_in": "r²SCAN+rVV10", "before_relaxation": {"source": "a calculated one from the Alexandria database", "space_group": "I4/mcm", "cell": {"a": 8.135, "c": 11.24}, "sites": [["Rb", "4b", 0, 0.5, 0.25], ["Tl", "4c", 0, 0, 0], ["Br", "8h", 0.1936, 0.6936, 0], ["Cl", "4a", 0, 0, 0.25]]}}, "notes_on_the_results": {"notes": ["Through its 4 Br and 2 Cl, Tl shares corners with 6 Tl (Tl–Cl/Br–Tl 155 to 180°). That count leaves out Rb.", "No moments survive from a start with parallel spins.", "It has no gap, as the valence and conduction bands overlap, by at least 0.50 eV.", "With spin–orbit coupling it has no gap, as the valence and conduction bands overlap by at least 0.50 eV. Without it there is none, as they overlap by at least 0.50 eV. The two overlaps come from different k-points, so a change in them needn't all be the coupling's.", "In our runs, under 1% of the halogen-rich crystals that began from a measured structure were metals without moments. So the real crystal may distort, split its valences or take moments, and have a gap, though HSE06 seldom opened one in such a metal's own structure."], "on_the_method": {"known_error": "On compounds with a large volume per atom in our tests, it missed measured formation enthalpies by 0.06 eV per atom and volumes by 1.7% on average. Its competing phases and elements may have used any of our builds. Put on one zero, their energies agreed within 0.13 meV per atom in nine of ten, but about one magnetic run in fifty ended in another state."}}, "run_times": {"relaxation_and_ground_state": ["The learned potential PET-MAD, first guess at the structure, which DFT may not use (10 atoms): 12 s on 4 vCPUs (AMD EPYC).", "Our DFT code, r²SCAN+rVV10 single point, 3 runs (10 atoms): from 9 s (75 k-points, light settings) to 17 s (3×3×3 k-mesh, spin-polarised) on 4 vCPUs (Intel Xeon), summing to 39 s.", "Our DFT code, r²SCAN+rVV10 single point (10 atoms, 7×7×7 k-mesh): 9 s on 16 vCPUs (Intel Xeon).", "Our DFT code, r²SCAN+rVV10 relaxation, 3 runs (10 atoms): from 9 s (75 k-points, 6 steps) to 13 s (7×7×7 k-mesh, 4 steps) on 16 vCPUs (Intel Xeon), summing to 32 s.", "Our DFT code, r²SCAN+rVV10 single point with band energies, 3 runs (10 atoms, 5×5×5 k-mesh): from 8 s (bands at 70 k-points) to 14 s (bands at 215 k-points) on 16 vCPUs (Intel Xeon), summing to 34 s.", "Our DFT code, r²SCAN+rVV10 single point with band energies (10 atoms, 5×5×5 k-mesh, bands at 15 k-points): 12 s on 4 vCPUs (Intel Xeon).", "Our DFT code, r²SCAN+rVV10 single point with density of states (10 atoms, 75 k-points, 600-point k-mesh for the density of states): 9 s on 16 vCPUs (Intel Xeon).", "Our DFT code, r²SCAN+rVV10+SOC single point with density of states (10 atoms, 75 k-points, 600-point k-mesh for the density of states): 21 s on 16 vCPUs (Intel Xeon).", "Our DFT code, r²SCAN+rVV10+SOC single point with band energies (10 atoms, 75 k-points, bands at 10 k-points): 14 s on 16 vCPUs (Intel Xeon).", "Together these used 36 vCPU-minutes."]}}